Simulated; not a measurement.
{"series": "On GaN(0001), with three F for every four top Ga atoms, one Ga atom takes 2 of an anionic ligand in exchange for the surface's halide", "what_changes": "the ligand", "about": "These values are gathered from the members' own records, and the series may have further members that aren't given here. A pair of members is compared in the methods that have both. The methods disagree on it if two put it in opposite orders, each by more than any stated margin, and it's otherwise too close to tell if one is within that margin. Signs are counted likewise. A percentage is null where the mean size is within the margin. Agreement between methods doesn't show that they're right.", "quantities": [{"quantity": "the energy to take up the last ligand from its acid, in eV", "methods_and_checks": ["A model of a step in thermal atomic layer etching. Materials and reagents are varied systematically, so this pair needn't be a known or workable etch. Each value is the energy of its equation's right side less the left, so a large positive one is a very unfavourable step. What isn't in square brackets is a gas. Each gas is the one written molecule, though some would condense or form dimers, as those of Al and Ga do strongly. Plane-wave PAW DFT, with no zero-point terms. Learned potentials proposed the structures, r²SCAN+rVV10 converged them, and any other method is a single point on those. RPBE has no dispersion term, so can put a state that dispersion binds, as it does a large adsorbed molecule, far too high. This sort missed our check against the temperatures at which chlorosilanes and TiCl₄ begin to etch fluoride powders, which tests only an order. Over 17 cases, the energy of an atom's whole removal from one flat face in r²SCAN+rVV10 put 28 of 38 like pairs (74%) in the measured order, where the mark was 75% and chance gives 50%. Those cases rest on seven slabs, and no other ligand or sort of surface was tested. With two or more ligands on the atom, one search alone can miss a far lower form. "], "members": [{"member": "Br", "note": "[Ga with 1 Br] + HBr → [Ga with 2 Br] + HF. With 1 Br, 1 of the surface's own F has gone to a new site, and that state's energy includes this, on which the methods can differ much. With 1 Br, a ligand is mainly bonded to a neighbouring Ga atom. With 2 Br, a ligand is mainly bonded to a neighbouring Ga atom. Its own record lists a doubt.", "r²SCAN+rVV10": -0.56, "HSE06-D3(BJ)": -0.82, "rev-vdW-DF2": -0.57, "RPBE": -0.35, "ωB97M-V": -0.59}, {"member": "CH₃", "note": "[Ga with 1 CH₃] + CH₄ → [Ga with 2 CH₃] + HF. With 1 CH₃, 6 of the surface's own F have gone to new sites, and that state's energy includes this, on which the methods can differ much. With 2 CH₃, the Ga atom has moved 4.7 Å from its site, and is already partly removed, with no bond left to the N of the crystal. By a learned potential, the surface with 2 CH₃ on its Ga atom and 2 F fewer is metastable by about 2.3 eV. Its own record lists a doubt.", "r²SCAN+rVV10": 3.64, "HSE06-D3(BJ)": 3.26, "rev-vdW-DF2": 3.52, "RPBE": 3.04, "ωB97M-V": 3.61}, {"member": "Cl", "note": "[Ga with 1 Cl] + HCl → [Ga with 2 Cl] + HF. With 1 Cl, a ligand is mainly bonded to a neighbouring Ga atom. With 2 Cl, a ligand is mainly bonded to a neighbouring Ga atom. Its own record lists a doubt.", "r²SCAN+rVV10": -0.37, "HSE06-D3(BJ)": -0.55, "rev-vdW-DF2": -0.38, "RPBE": -0.19, "ωB97M-V": -0.41}, {"member": "Me₂amd", "note": "[Ga with 1 Me₂amd] + H(Me₂amd) → [Ga with 2 Me₂amd] + HF. With 1 Me₂amd, 5 of the surface's own F have gone to new sites, and that state's energy includes this, on which the methods can differ much. With 2 Me₂amd, the Ga atom has moved 5.2 Å from its site, and is already partly removed, with no bond left to the N of the crystal. Me₂amd is N,N'-dimethylacetamidinate. By a learned potential, the surface with 2 Me₂amd on its Ga atom and 2 F fewer is metastable by about 3.4 eV. Its own record lists a doubt.", "r²SCAN+rVV10": 1.92, "HSE06-D3(BJ)": 1.79, "rev-vdW-DF2": 2.08, "ωB97M-V": 1.86}, {"member": "NMe₂", "note": "[Ga with 1 NMe₂] + HNMe₂ → [Ga with 2 NMe₂] + HF. With 1 NMe₂, 5 of the surface's own F have gone to new sites, and that state's energy includes this, on which the methods can differ much. With 2 NMe₂, 6 of the surface's own F have gone to new sites, and that state's energy includes this, on which the methods can differ much. NMe₂ is dimethylamide. Its own record lists a doubt.", "r²SCAN+rVV10": 0.36, "HSE06-D3(BJ)": 0.33, "rev-vdW-DF2": 0.36, "RPBE": 1.19, "ωB97M-V": 0.31}, {"member": "OCH₃", "note": "[Ga with 1 OCH₃] + CH₃OH → [Ga with 2 OCH₃] + HF. With 1 OCH₃, 1 of the surface's own F has gone to a new site, and that state's energy includes this, on which the methods can differ much. With 2 OCH₃, 1 of the surface's own F has gone to a new site, and that state's energy includes this, on which the methods can differ much. Its own record lists a doubt.", "r²SCAN+rVV10": -0.16, "HSE06-D3(BJ)": -0.23, "rev-vdW-DF2": -0.21, "RPBE": 0.13, "ωB97M-V": -0.19}, {"member": "hfac", "note": "[Ga with 1 hfac] + Hhfac → [Ga with 2 hfac] + HF. With 1 hfac, 8 of the surface's own F have gone to new sites, and that state's energy includes this, on which the methods can differ much. With 2 hfac, the Ga atom has moved 4.7 Å from its site, and is already partly removed, with no bond left to the N of the crystal. hfac is hexafluoroacetylacetonate. By a learned potential, the surface with 2 hfac on its Ga atom and 2 F fewer is metastable by about 3.0 eV. Its own record lists a doubt.", "r²SCAN+rVV10": 2.09, "HSE06-D3(BJ)": 1.99, "rev-vdW-DF2": 2.45, "RPBE": 2.58, "ωB97M-V": 2.21}]}]}